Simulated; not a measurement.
{"formula": "Sc3SiSe2", "space_group": "Immm", "property": "electric field gradients and quadrupole couplings", "method": {"name": "r²SCAN", "program": "dft", "known_error": "In our tests on 74 crystals, 83 quadrupole couplings of various elements lay typically 10% from the measured ones, and within 25% four times in five, though small ones can be far off."}, "notes": ["The gradients are for atoms at rest. Vzz is the tensor's principal value of largest size. A coupling is the size of eQVzz/h, for the isotope's tabulated quadrupole moment Q (Stone, IAEA, INDC(NDS)-0833, 2021). A site's number counts its element's sites in the structure's order."], "caution": "Some of these results are doubtful; see the notes after them.", "values": {"sites": {"Sc1": {"Vzz_1e21_V_per_m2": -4.09, "asymmetry": 0.01, "Vzz_axis": "along b (towards a neighbouring Si)", "isotope": "45Sc", "quadrupole_coupling_size_MHz": 21.8, "highest_NQR_line_MHz": 4.66}, "Sc2": {"Vzz_1e21_V_per_m2": 1.72, "asymmetry": 0.22, "Vzz_axis": "along b (towards a neighbouring Se)", "isotope": "45Sc", "quadrupole_coupling_size_MHz": 9.12, "highest_NQR_line_MHz": 1.95}, "Si": {"Vzz_1e21_V_per_m2": 0.83, "asymmetry": 0.2}, "Se": {"Vzz_1e21_V_per_m2": -2.07, "asymmetry": 0.35}}}, "structure": {"cell": {"a": 3.857, "b": 5.446, "c": 11.713}, "sites": [["Sc", "2a", 0, 0, 0], ["Sc", "4i", 0, 0, 0.3441], ["Si", "2d", 0.5, 0, 0.5], ["Se", "4j", 0.5, 0, 0.1694]], "relaxed_in": "r²SCAN", "starting_structure": "a calculated one from the Alexandria database"}, "ground_state": {"method": "r²SCAN", "program": "dft", "energy_above_hull_meV_per_atom": 0, "magnetic_order": "none"}, "notes_on_the_results": {"notes": ["At Si and Se, a coarser mesh of k-points may change the gradient by up to a quarter, or by 0.04 × 10²¹ V/m² where it is small."]}, "run_times": {"this_property": ["r²SCAN single point with electric field gradients (6 atoms, 3,087 k-points): 13 s on 16 vCPUs (AMD EPYC).", "r²SCAN single point with electric field gradients (6 atoms, 1,536 k-points): 28 s on 4 vCPUs (AMD EPYC).", "Together these used 5.3 vCPU-minutes."]}}